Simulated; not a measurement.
{"formula": "Hf2Co3Ir", "space_group": "R-3m", "property": "plasma frequency and Fermi velocity", "method": {"name": "r²SCAN", "program": "The DFT code and BoltzTraP2 26.3.1", "known_error": "In our tests on 28 metals, its plasma frequencies missed the measured ones by 13% in the median and were mostly too high, most of all in the magnets Fe and FeSn, at 1.7 and 2.6 times the measured."}, "notes": ["BoltzTraP2 interpolated the bands from 670 irreducible k-points. The sums over the Fermi surface are at 300 K, without spin–orbit coupling. The plasma frequency is Drude's, unscreened. All electrons are taken to have one mean free path λ, which isn't calculated. Correlations that make electrons heavier are left out.", "These are the figures of the magnetic order that is given, and can change much with that order.", "The remaining notes are on the crystal's structure and ground state.", "r²SCAN puts the magnetic metals Cr, Fe and Co too low in energy beside many of their compounds, so one that has been made can seem unstable, most of all where that element is among its competing phases.", "r²SCAN can give a metal moments that are too large, or that the real one lacks, and can choose the wrong order."], "structure": {"cell": {"a": 4.791, "c": 13.214}, "sites": [["Hf", "6c", 0, 0, 0.386], ["Co", "9d", 0.5, 0, 0.5], ["Ir", "3a", 0, 0, 0]], "relaxed_in": "r²SCAN", "starting_structure": "a calculated one from the Alexandria database"}, "values": {"plasma_frequency_eV": 2.73, "rms_fermi_velocity_1e5_m_per_s": 2.71, "resistivity_times_mean_free_path_1e-16_ohm_m2": 20.6, "lowest_plasma_frequency_eV": 2.42, "highest_plasma_frequency_eV": 2.87, "resistivity_times_mean_free_path_along_best_axis_1e-16_ohm_m2": 19.6, "resistivity_times_mean_free_path_along_worst_axis_1e-16_ohm_m2": 23.0, "spin_polarisation_of_current_percent": 30}, "ground_state": {"method": "r²SCAN", "program": "dft", "energy_above_hull_meV_per_atom": 36, "magnetic_order": "ferromagnetic"}, "notes_on_the_results": {"notes": ["The plasma frequency is 2.87 eV in the ab plane and 2.42 along c, with a root mean square of 2.73.", "The resistivity times λ is 19.6 × 10⁻¹⁶ Ω m² in the ab plane and 23.0 along c, with a harmonic mean of 20.6.", "The mean plasma frequency is 2.20 eV for the majority spin and 1.62 eV for the minority spin, which add in squares. In these sums the two spins have 0.18 and 0.39 states per eV and atom, with root-mean-square velocities of 3.89 and 1.94 × 10⁵ m/s. With one relaxation time, the current's spin polarisation is 30%, in favour of the majority spin."]}, "run_times": {"this_property": ["r²SCAN single point with band energies, 5 runs (6 atoms, 1,296 k-points, spin-polarised): from 16 s (bands at 111 k-points) to 33 s (bands at 670 k-points) on 16 vCPUs (AMD EPYC), summing to 1.9 min.", "BoltzTraP2, band interpolation and Boltzmann transport, 3 runs (6 atoms, 13 bands): from 5 s (111 irreducible k-points) to 10 s (670 irreducible k-points) on 4 vCPUs (AMD EPYC), summing to 21 s.", "Together these used 32 vCPU-minutes."]}}